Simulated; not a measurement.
{"formula": "Sc3Pd2CuAl3", "space_group": "P-62m", "property": "plasma frequency and Fermi velocity", "method": {"name": "r²SCAN", "program": "The DFT code and BoltzTraP2 26.3.1", "known_error": "In our tests on 28 metals, its plasma frequencies missed the measured ones by 13% in the median and were mostly too high, most of all in the magnets Fe and FeSn, at 1.7 and 2.6 times the measured."}, "notes": ["BoltzTraP2 interpolated the bands from 740 irreducible k-points. The sums over the Fermi surface are at 300 K, without spin–orbit coupling. The plasma frequency is Drude's, unscreened. All electrons are taken to have one mean free path λ, which isn't calculated. Correlations that make electrons heavier are left out."], "structure": {"cell": {"a": 7.212, "c": 3.414}, "sites": [["Sc", "3f", 0.4047, 0, 0], ["Pd", "2d", "1/3", "2/3", 0.5], ["Cu", "1a", 0, 0, 0], ["Al", "3g", 0.7476, 0, 0.5]], "relaxed_in": "r²SCAN", "starting_structure": "a calculated one from the Open Quantum Materials Database"}, "values": {"plasma_frequency_eV": 4.11, "rms_fermi_velocity_1e5_m_per_s": 4.68, "resistivity_times_mean_free_path_1e-16_ohm_m2": 15.1, "lowest_plasma_frequency_eV": 3.13, "highest_plasma_frequency_eV": 5.57, "resistivity_times_mean_free_path_along_best_axis_1e-16_ohm_m2": 9.66, "resistivity_times_mean_free_path_along_worst_axis_1e-16_ohm_m2": 21.1}, "ground_state": {"method": "r²SCAN", "program": "dft", "energy_above_hull_meV_per_atom": 4, "magnetic_order": "none"}, "notes_on_the_results": {"notes": ["The plasma frequency is 3.13 eV in the ab plane and 5.57 along c, with a root mean square of 4.11. On their own k-mesh, these sums have 0.50 states per eV and atom at the Fermi level.", "The resistivity times λ is 21.1 × 10⁻¹⁶ Ω m² in the ab plane and 9.66 along c, with a harmonic mean of 15.1."]}, "run_times": {"this_property": ["r²SCAN single point with band energies, 2 runs (9 atoms, 432 k-points): 24 s (bands at 64 k-points) and 25 s (bands at 120 k-points) on 4 vCPUs (AMD EPYC).", "r²SCAN single point with band energies, 5 runs (9 atoms, 432 k-points): from 12 s (bands at 294 k-points) to 20 s (bands at 740 k-points) on 16 vCPUs (AMD EPYC), summing to 77 s.", "BoltzTraP2, band interpolation and Boltzmann transport, 4 runs (9 atoms): from 6 s (5 bands, 64 irreducible k-points) to 10 s (6 bands, 740 irreducible k-points) on 4 vCPUs (AMD EPYC), summing to 31 s.", "Together these used 26 vCPU-minutes."]}}